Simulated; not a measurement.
{"formula": "KAuCl4", "space_group": "P2_1/c", "property": "Bader charges", "method": {"name": "r²SCAN+rVV10, with Bader's analysis of the density", "program": "our DFT code", "known_error": "In our tests on over 100 crystals, our DFT code's and VASP's mean charges of an element differed by 0.01 e in the median, and by about 0.3 e at most, in perchlorates, where our DFT code's match a calculation with all the electrons."}, "notes": ["A Bader charge is not an oxidation state: in a salt it's usually smaller, and in an alloy it also counts how the atoms share the space.", "Our own script averages the atoms' charges, and gives any maximum of the density on a bond between two like atoms of a non-metal or metalloid to those atoms.", "The values leave out spin–orbit coupling.", "The remaining notes are on the crystal's structure and ground state.", "In our tests on compounds of Rh, Ir, Pd, Pt or Au with oxygen or a halogen, the gap in r²SCAN+rVV10 was typically 30 to 50% narrower than HSE06's, which may itself be too wide."], "structure": {"cell": {"a": 8.537, "b": 6.308, "c": 12.076, "beta": 96.08}, "sites": [["K", "4e", 0.2085, 0.0504, 0.6816], ["Au", "2a", 0, 0, 0], ["Au", "2b", 0.5, 0, 0], ["Cl", "4e", 0.0995, 0.5494, 0.6831], ["Cl", "4e", 0.1334, 0.7035, 0.9512], ["Cl", "4e", 0.3275, 0.2415, 0.4287], ["Cl", "4e", 0.4921, 0.6587, 0.3281]], "relaxed_in": "r²SCAN+rVV10", "starting_structure": "a measured one from the Crystallography Open Database"}, "values": {"mean_charges_e": {"K": 0.87, "Au": 0.83, "Cl": -0.43}, "mean_basin_volumes_Å3": {"K": 20.8, "Au": 20.6, "Cl": 29.8}}, "ground_state": {"method": "r²SCAN+rVV10", "program": "our DFT code", "energy_above_hull_meV_per_atom": 0, "magnetic_order": "none"}, "run_times": {"this_property": ["Our DFT code, r²SCAN+rVV10 single point with Bader charges (24 atoms, 60 k-points): 21 s on 16 vCPUs (AMD EPYC)."]}}